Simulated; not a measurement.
{"material": "amorphous Ti₀.₈Nd₀.₂O₁.₉ on GaP", "family": "amorphous insulators on silicon, germanium and other cubic channels", "design": {"channel": "GaP", "host": "Ti", "guest": "Nd", "share": 0.2, "nitrogen": 0}, "what": "band alignment of amorphous Ti₀.₈Nd₀.₂O₁.₉ and GaP(001), as the mean of 10 stacks", "method": "A stack is periodic, with two abrupt interfaces on GaP(001), and has no native oxide, interlayer or hydrogen. No fixed charge is added. Both of the channel's faces end in Ga. The insulator has just enough extra anions to take the electrons of the faces' cut bonds. The insulator was melted and quenched between the faces by the learned potential PET-MAD, with every mass set to 25 u, under restraints that keep the channel whole, its back bonds free of anions, the anions apart and the film unpolarised. Then r²SCAN relaxed it for up to about eight steps at one k-point, with the channel's inner planes held, and lined up the two sides by the potentials at their atoms. The insulator's edges are medians over 6 cells of the glass alone, which PET-MAD quenched and r²SCAN relaxed. They are from PBE0 with 1/ε∞ of exact exchange, in one snapshot of PET-MAD's zero-point and 300 K vibrations. The channel's edges are HSE06's at r²SCAN's lattice, with the valence edge raised as spin–orbit coupling raises r²SCAN's. The code is our DFT code, but for the channel's lattice and spin–orbit shift and the glass's ε∞, which are VASP's. VASP is version 6.6.1, in our patched build r9 for the channel, and our patched build r10 for the permittivity. Stacks and cells of the glass are tested by their structures, with limits of our own, and those that fail are left out of the means. A stack fails if no chain of bonds leads through its insulator, if it holds a molecule of N₂, or if it partly crystallised. A cell of the glass fails for either of the last two reasons, and also counts as partly crystallised if neighbouring cations' bond-order vectors q₆ overlap by over 0.5 on average. One with a bond between two anions is also run in r²SCAN on 2×2×2 k-points, and fails unless it has a gap of at least 0.5 eV there. Any that fail several tests are counted under only one. The method's own check against measurements was made without these tests. In 1 of the 6 cells of the glass that count, the relaxation stopped with a force of over 0.1 eV/Å left. The largest is 0.51 eV/Å. In 4 of the 6 cells of the glass that count, the conduction edge passes over a different number of empty levels in the snapshot than at rest, so its shift with the vibrations is partly a change of level. PET-MAD gives forces in two ways, as the gradient of its energy and by a quicker direct prediction, which needn't agree with it. The glass alone was quenched with the gradient. The stacks, and the glasses in the method's own check against measurements, were quenched with the direct forces. On average, the middles of the stacks' films are 95% as dense as the glass. The optical permittivity is from r²SCAN in VASP.", "check_against_measurements": {"summary": "This method failed its check, against internal photoemission from one group on 12 channels and photoemission from seven groups on silicon. Between channels, a change in the insulator's conduction edge over the channel's valence edge was 0.68 eV off (root mean square), where 0.5 was allowed and predicting no change gives 0.70. A change of insulator was 0.69 eV off for electrons, against 0.64, and 0.87 for holes, against 0.92. Without silica, both were about twice as far off as predicting no change. Against internal photoemission, the conduction edges of insulators other than silica lay 0.5 eV too low on silicon, on average, and 0.5 eV too high on germanium. Barriers for holes were 0.7 eV too high on average, and Al₂O₃'s and HfO₂'s on silicon 0.9 to 2.3 eV too high. Nine of the alloy channels weren't compared, SiGe among them. The channel's gap, which the barrier for electrons subtracts, is unchecked, as are the density, the permittivity and the bonds.", "properties": {}}, "known_limit": "Where our DFT code holds a lanthanide's 4f shell in the core, it uses pslibrary's PAW files with an added f projector. That projector was set by agreement with VASP, so a repeat in VASP isn't wholly independent.", "caveats": ["The potential feels no long-range field, and it sets where the ions near the interface end up, and so the interface's dipole. Melting eight pairs again in r²SCAN moved their mean barriers by up to 0.7 eV, and the standard errors leave that out.", "A stack has a gap if r²SCAN gives it over 0.3 eV at its one k-point. The others are averaged in, and the mean is unsound if they are the majority.", "The learned potential treated Nd as La. DFT has Nd with its 4f shell in the core, so the edges leave out any 4f levels.", "By our own rule, a cell is partly crystallised if its cations' strongest Bragg peak is over half a perfect crystal's. Glassy ones have 0.15 to 0.4 of it, and some lie between.", "The hybrid's gaps of these glasses can miss those of real films by about 2 eV either way. Silica's is 9.9 eV against a measured 8.9 (Afanas'ev and Stesmans, 2000)."], "percent_of_stacks_with_a_gap": 100.0, "channel_gap_ev": 2.237, "values": {"electron_barrier_ev": 0.363, "hole_barrier_ev": 2.264, "insulator_gap_ev": 4.864, "density_g_cm3": 4.117, "optical_permittivity": 4.472}, "standard_errors_of_sampling": {"electron_barrier_ev": 0.096, "hole_barrier_ev": 0.084, "insulator_gap_ev": 0.052, "density_g_cm3": 0.049, "optical_permittivity": 0.045}, "standard_deviation_between_stacks_ev": 0.237, "with_the_glass_edges_from": {"r2scan": {"electron_barrier_ev": -0.426, "hole_barrier_ev": 1.589}, "hse06": {"electron_barrier_ev": 0.125, "hole_barrier_ev": 2.236}, "dielectric_dependent_pbe0_at_rest": {"electron_barrier_ev": 0.405, "hole_barrier_ev": 2.48}}, "tests_of_the_structures": {"stacks": {"calculated": 10, "passed": 10}, "cells_of_the_glass": {"calculated": 6, "passed": 6}}, "definitions": "The barrier for holes is the channel's valence edge less the insulator's, and that for electrons is the insulator's conduction edge less the channel's. By our own rule, the glass's valence edge passes over one filled level for every 20 anions, which in oxides usually puts it 0.2 to 0.7 eV under the highest, and with nitrogen can put it further. Its conduction edge passes over up to as many empty levels that are spread over fewer than ten atoms.", "run_times": ["r²SCAN and HSE06 on the channel's crystal in our DFT code (8 atoms): 15 s on 16 vCPUs (AMD EPYC).", "melt and quench of the insulator on the channel with PET-MAD, 10 runs (216 atoms): 492 to 1,669 s each on 16 vCPUs (AMD EPYC, Intel Xeon).", "r²SCAN relaxation of the stack in our DFT code, 10 runs (216 atoms): 190 to 323 s each on 16 vCPUs (AMD EPYC, Intel Xeon).", "melt, quench and vibrations of the glass with PET-MAD, on its energy's gradient, 6 runs (116 atoms): 3,270 to 3,485 s each on 4 vCPUs (AMD EPYC).", "r²SCAN relaxation of the glass in our DFT code, 6 runs (116 atoms): 175 to 533 s each on 16 vCPUs (AMD EPYC).", "levels of the glass in our DFT code, once with HSE06 and twice with dielectric-dependent PBE0, 6 runs (116 atoms): 353 to 684 s each on 16 vCPUs (AMD EPYC, Intel Xeon)."]}